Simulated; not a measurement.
{"formula": "Sc2Te3", "space_group": "P2_1/m", "property": "refractive index and optical absorption", "method": {"name": "r²SCAN+rVV10 by independent particles, moved to HSE06's gap, without excitons, local fields, phonons or spin–orbit coupling", "program": "dft", "known_error": "In our tests on 54 crystals with direct gaps over 1.2 eV, it missed the refractive index measured below the gap by 3% on average, while Abbe numbers were about a quarter too high, and absorption near the edge was often only half the measured."}, "notes": ["If p, d or f levels of Te form a band edge, spin–orbit coupling mixes them, which can brighten a weak or forbidden transition, though not one that parity forbids, and can shrink the spread between polarisations.", "The remaining notes are on the crystal's structure and ground state.", "The ground state's two gaps alone don't show whether spin–orbit coupling has inverted the bands.", "With spin–orbit coupling a gap in r²SCAN+rVV10 is usually too narrow, unless the bands are inverted, so it needn't be nearer the real one than the gap without."], "caution": "Some of these results are doubtful; see the notes after them.", "values": {"refractive_index_at_long_wavelengths": 3.26, "electronic_permittivity": 10.6, "refractive_index_at_589_nm": 3.79, "refractive_index_at_589_nm_by_polarisation": {"at 17° from a": 3.71, "along b": 3.85, "at 30° from c": 3.83}, "birefringence_at_long_wavelengths": 0.196, "birefringence_at_589_nm": 0.149, "abbe_number": null, "onset_of_direct_absorption_at_1_per_μm_eV": 1.35, "onset_above_band_gap_eV": 0.49, "onset_of_direct_absorption_at_10_per_μm_eV": 1.73, "direct_absorption_at_589_nm_per_μm": 19, "efficiency_of_an_ideal_solar_cell_0.5_μm_thick_by_direct_absorption_percent": 20.8}, "structure": {"cell": {"a": 7.201, "b": 4.113, "c": 10.368, "beta": 102.78}, "sites": [["Sc", "2e", 0.1324, 0.25, 0.1464], ["Sc", "2e", 0.2701, 0.25, 0.5102], ["Te", "2e", 0.5217, 0.25, 0.3256], ["Te", "2e", 0.748, 0.25, 0.0043], ["Te", "2e", 0.9657, 0.25, 0.6608]], "relaxed_in": "r²SCAN+rVV10", "starting_structure": "a calculated one from the Alexandria database"}, "ground_state": {"method": "r²SCAN+rVV10", "program": "dft", "energy_above_hull_meV_per_atom": 15, "magnetic_order": "none"}, "notes_on_the_results": {"notes": ["Every transition is moved up by 0.36 eV, which makes the least direct gap 0.93 eV, as in HSE06. The band gap in HSE06 is 0.86 eV, and without phonons nothing is absorbed between the two.", "The transition across r²SCAN+rVV10's least direct gap, at Γ, is forbidden or nearly so: its Kane energy 2|p|²/m is under 0.01 eV. The first transition at that point whose mean Kane energy is 1 eV or more lies 0.48 eV higher.", "Direct absorption that is under 1 per μm, but can still matter in a thick piece, begins at the least direct gap of 0.93 eV.", "Some polarisation reaches 1 per μm at 1.07 eV, and at 1.57 eV all of them do, a spread of 0.50 eV. The first polarisation lies nearly perpendicular to the ab plane and the last at 21° from a, 74° apart.", "Up to 8 eV, the mean ε₂, smoothed, has a peak of 14 at 2.6 eV.", "Light of 589 nm lies above the direct gap, so the index there is the real part of a complex one, which we haven't tested and which can change fast with the wavelength. The mean index rises by 0.0165 from 656 to 486 nm, for an Abbe number of 169.4, which doesn't count, since the crystal absorbs at or near those wavelengths.", "Sunlight (AM1.5G) offers 52.2 mA/cm² above the band gap of 0.86 eV, of which a film 500 nm thick on a mirror, with no reflection at its front, absorbs 40.1 by direct transitions. With only the radiative loss of a perfect absorber with that gap, a film's efficiency would be 20.8%.", "Spin–orbit coupling, which is left out, narrows the least direct gap by 0.29 eV, and may move the onsets by as much. A solar cell's efficiency could be far from this one.", "The onsets share the error of HSE06's gap. In our tests on 27 semiconductors to which it gave under 1 eV, HSE06 missed the measured gap by 0.2 eV on average.", "The remaining notes are on the crystal's structure and ground state.", "The crystal lies 15 meV per atom above another structure of this formula, a measured one (COD 9008008) in space group Fddd.", "In r²SCAN+rVV10, a gap as narrow as this crystal's is often half the real one, or less."]}, "run_times": {"this_property": ["HSE06 single point with band energies (10 atoms, 70 k-points, bands at 6 k-points): 46 s on 16 vCPUs (AMD EPYC).", "r²SCAN+rVV10 single point with independent-particle optics, 2 runs (10 atoms, 120 k-points): 39 s (1 k-point for the optics, 37 empty bands) and 18 min (73 empty bands) on 4 vCPUs (AMD EPYC).", "Together these used 87 vCPU-minutes."]}}